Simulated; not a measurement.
{"formula": "BaInGaF6", "space_group": "P3m1", "property": "lattice thermal conductivity", "of": {"temperature_K": 600}, "method": {"name": "the phonons' Boltzmann equation with three-phonon, four-phonon and isotope scattering, and wave-like tunnelling between branches, on forces from r²SCAN", "program": "The DFT code, phono3py 4.13 and FourPhonon 1.3, with our own scripts for the force constants", "known_error": "In our tests near 300 K, some in PBEsol, crystals that were too anharmonic for this method or had imaginary modes came out at 0.3 to 4 times the measured value."}, "notes": ["The crystal is taken as perfectly ordered, and any mixing of its elements on one kind of site, as in a solid solution, would usually lower the conductivity, and greatly if their masses differ widely.", "An element's sites are numbered in the order in which the structure lists them.", "Wavevectors q are in the reciprocal axes of the conventional cell.", "The remaining notes are on the crystal's structure and ground state.", "The gap of a halide in r²SCAN is typically 25 to 35% too narrow, by our tests."], "caution": "Some of these results are doubtful; see the notes after them.", "structure": {"cell": {"a": 5.736, "c": 4.709}, "sites": [["Ba", "1a", 0, 0, 0], ["In", "1b", "1/3", "2/3", 0.4682], ["Ga", "1c", "2/3", "1/3", 0.6732], ["F", "3d", 0.5093, 0.4907, 0.9032], ["F", "3d", 0.8302, 0.1698, 0.4653]], "relaxed_in": "r²SCAN", "starting_structure": "a calculated one from the Alexandria database"}, "values": {"conductivity_W_per_m_K": null}, "ground_state": {"method": "r²SCAN", "program": "dft", "energy_above_hull_meV_per_atom": 43, "magnetic_order": "none"}, "notes_on_the_results": {"notes": ["The conductivity isn't settled, since at 600 K the calculated widths of its phonons are on average 23.9% of their frequencies, counting none as over 100%, and we trust this perturbation theory only up to 8%. Without four-phonon scattering, whose calculated rates are unsure once they are so high, the mean width would be 11.0%. The fitted force constants give no imaginary phonon.", "The solution itself came to 0.63 W/(m K), as a mean over directions. That and the figures below may be far off, and count as no values. In our tests, crystals that were too anharmonic mostly came out at 0.4 to 0.9 times their measured conductivities, but CuI at 4 times. The force constants were fitted to the forces in 158 randomly displaced supercells, with Born charges found by perturbation theory with r²SCAN.", "By direction, the solution came to 0.68 W/(m K) in the plane of a and b, and 0.54 along c.", "The heat capacity is 2.69 MJ/(m³ K). In displacements as large as classical thermal motion's, the cubic forces are 30% of the harmonic ones. The strongest bonds set that figure, which says little of a loosely held atom. Over all the modes, most of which carry little heat, the phonons' widths are on average 23.9% of their frequencies, and would be 11.0% without four-phonon scattering. Four-phonon collisions make 37% of the scattering of those that carry the heat.", "Half of the heat is carried by phonons below 50 cm⁻¹, and nine tenths below 318, in a spectrum that reaches 526 and whose widest gap runs from 396 to 439. Half is carried by free paths of over 0.48 nm, in modes that hold 2.4% of the heat capacity. Half is carried by phonons that are faster than 1.6 km/s, and half by those that live longer than 0.40 ps. These medians follow whichever modes still carry the heat, so more scattering can raise them.", "By frequency, in steps of 50 cm⁻¹ from zero, the shares of the heat are 50, 17, 8, 4, 1, 7, 3, 3, 0 and 4%, with 2% above 500. By branch, counted from the lowest at each wavevector, the first 6 carry 16, 19, 21, 3, 3 and 1%, and the other 21 together 37%.", "These are the 8 modes with the largest shares of the heat on this mesh of 1,053 wavevectors, each with its number of equivalent wavevectors, its frequency, speed and lifetime, and their joint share: branch 3 at q = (1/9, 0, 0), ×6, 30 cm⁻¹, 3.7 km/s, 1.9 ps, 5.0%; branch 3 at q = (1/9, 0, 1/13), ×6, 34 cm⁻¹, 3.5 km/s, 1.5 ps, 2.8%; branch 3 at q = (0, 0, 1/13), ×2, 19 cm⁻¹, 3.5 km/s, 4.9 ps, 2.7%; branch 2 at q = (1/9, 0, 0), ×6, 15 cm⁻¹, 1.9 km/s, 3.9 ps, 2.7%; branch 1 at q = (1/9, 0, 0), ×6, 14 cm⁻¹, 1.9 km/s, 3.8 ps, 2.7%; branch 3 at q = (0, 1/9, 1/13), ×6, 34 cm⁻¹, 3.4 km/s, 1.1 ps, 2.0%; branch 1 at q = (0, 1/9, 1/13), ×6, 17 cm⁻¹, 1.7 km/s, 3.7 ps, 1.8%; branch 2 at q = (0, 1/9, 1/13), ×6, 17 cm⁻¹, 1.8 km/s, 3.3 ps, 1.6%. The modes nearest Γ also stand for the longer waves that the mesh misses, so their shares, and those of the lowest frequencies, depend on the mesh. The four-phonon rates are sampled at random, so the lifetime and share of a mode that is scattered mostly that way can be far off.", "It would be 20% higher without four-phonon scattering, the same with one isotope of each element, and the same by relaxation times. Tunnelling between modes gives 72% of it, or 0.45 W/(m K), which is left out of the shares of the heat above. Our own correction for the longest sound waves, which phono3py's mesh samples poorly, gives 3% of the conductivity. In grains of 100 nm, whose walls scatter every phonon, it is 0.63 W/(m K), or 100% as much. That includes 0.45 W/(m K) of tunnelling, which was calculated again with the walls' scattering added to the modes' widths. Of the heat in those grains, tunnelling aside, half is carried below 54 cm⁻¹ and nine tenths below 322, and the lowest three branches carry 55%. With tunnelling, the conductivity within such a grain is 0.67 W/(m K) along a, 0.67 along b and 0.54 along c. Tunnelling isn't calculated again for the mean values without four-phonon scattering and with one isotope of each element, but is held at 0.45 W/(m K).", "By the fitted force constants, the lowest optical mode at Γ is 59 cm⁻¹, moving the atoms mostly along c, with 64% of its kinetic energy on In, 19% on F (10% on F1) and 17% on Ga; and the lowest mode of the waves that double the cell, at L, is 37 cm⁻¹, with 52% of its kinetic energy on In and 40% on Ba. Under 40 cm⁻¹ the fit can be off by tens of cm⁻¹, and can hide a weak instability. A mode can be low because its atoms are heavy, so these shares needn't show which atom is held most loosely.", "At 600 K its phonons are strongly damped. Heat then also shifts their frequencies, which is left out, and can change the value by a third or more.", "A separate calculation of its harmonic spectrum, by frozen waves, found no imaginary mode at its own wavevectors."]}, "run_times": {"this_property": ["Drawing of randomly displaced supercells: 2 s on 4 vCPUs (AMD EPYC).", "r²SCAN single point, 142 runs: from 9 s (27 atoms, 9 k-points) to 22 s (45 atoms, 2×2×2 k-mesh) on 4 vCPUs (AMD EPYC), summing to 35 min.", "r²SCAN single point, 20 runs (45 atoms, 12 k-points): 7 to 11 s each on 16 vCPUs (AMD EPYC), summing to 3.0 min.", "r²SCAN DFPT permittivity and Born charges with their ground state (9 atoms, 80 k-points, further k-points of its own for the field's response): 17 s on 4 vCPUs (AMD EPYC).", "phono3py and FourPhonon, phonon Boltzmann transport with three-phonon scattering and randomly sampled four-phonon processes, after a fit of force constants to given forces (9 atoms, 1,053 three-phonon q-points): 5.0 min on 16 vCPUs (AMD EPYC).", "Together these used 4.4 vCPU-hours."]}}